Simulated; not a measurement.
{"material": "amorphous SiO₂/largely crystalline HfO₂ with an oxide layer of 50% Pr and 50% Ti, at 3.6×10¹⁴ cations/cm²", "family": "thinner and thicker dipole layers between amorphous silica and largely crystalline hafnia", "design": {"dopant": "Pr", "codopant": "Ti", "share": 50, "cations": 4}, "added_cations_1e14_per_cm2": {"Pr": 1.81, "Ti": 1.81}, "method": "Learned potentials made this structure. NEP89 quenched the two films, and PET-MAD relaxed them, and then, with every mass set to 25 u, melted the middle of the stack at 5000 K, held it at 3200 K for 4.5 ps, cooled it to 1400 K in 9 ps and then to 100 K, and relaxed it. r²SCAN in our DFT code at 500 eV (PAW, Γ point, dipole correction) then relaxed it for up to 12 steps, towards 0.12 eV/Å. Atoms tagged 0 stayed where the potentials put them, and those tagged 2 moved as one body. The undoped stacks' and crystalline oxides' values were calculated beforehand in our DFT code, with the same PAW files. A threshold shift is the vacuum step of a blank, which is the same stack with a layer of HfO₂, less this stack's. The learned potential is poor for open 4f shells, so it melted La in place of Pr, and only the DFT relaxation tells the two apart. There Pr is trivalent, with its 4f electrons held in the core, so their levels are left out of the gap. The blank's layer has as many cations as this one. What HSE06 adds to the blank is taken from a blank with eight. No cell was tested for whether bonds still join the silica to the hafnia.", "check_against_measurements": "At this dose the method failed its check. With La, Al and Y, mean shifts from the blank were 0.165 V off, where predicting no shift gives 0.166, though the three came out in the measured order. From the stack with no layer, which wasn't the check's zero, they were 0.05 V off. The measured values were interpolated or scaled from other doses, and the other elements and quantities are unchecked at this one. No measured shift was compared for Pr. Measured with Ti alone, in other stacks: about +0.25 V for 1 nm of its oxide (Maeng et al., Applied Physics Letters 96, 082905, 2010).", "limits": "There is no silicon channel, gate metal or fixed charge, and the layer was put at the interface by hand. The potentials have no explicit long-range electrostatics. PET-MAD's energies favour large dipoles more than r²SCAN's do, so it probably exaggerates differences between layers. The slab's free faces can set its gap. The melt's height is fixed by an assumed volume for each oxide, which the added thickness mostly repeats.", "note": "This is one small glass. Its step scatters from glass to glass by 0.6 to 1.2 V, depending on the layer, so only the mean of many is a prediction. A state's shares are as our DFT code divides it among the atoms, and another division would give other shares.", "caution": "Some of these results are doubtful; see the notes after them.", "zero_of_the_shifts": "The blank only adds HfO₂ to HfO₂, which should shift nothing, yet its vacuum step lies 0.21 ± 0.05 V from that of the stack with no layer, for an unknown cause. So the zero of these shifts is unsure by about that much, and those from the blank were mostly more negative than the measured ones.", "threshold_shift_of_all_cells_V": {"mean": -0.266, "standard_error": 0.067, "cells": 128, "mean_from_the_stack_with_no_layer": -0.053}, "r2SCAN": {"vacuum_step_hafnia_less_silica_eV": -1.213, "slab_gap_eV": 3.327, "highest_filled_state_shares": {"O": 0.94, "Si": 0.0, "Hf": 0.04, "Ti": 0.0, "Pr": 0.02}, "lowest_empty_state_shares": {"O": 0.2, "Si": 0.01, "Hf": 0.04, "Ti": 0.74, "Pr": 0.0}, "threshold_shift_V": 0.024, "largest_force_left_eV_per_angstrom": 0.1, "dopants": {"Pr": {"effective_coordination_number": 5.57, "oxygen_bond_angstrom": 2.394, "share_of_its_oxygens_on_Si": 0.27, "share_of_its_oxygens_on_Hf": 0.73}, "Ti": {"effective_coordination_number": 4.17, "oxygen_bond_angstrom": 1.853, "share_of_its_oxygens_on_Si": 0.33, "share_of_its_oxygens_on_Hf": 0.67}}, "Si_O_Si_bridges": 44, "oxygens_on_one_Si": 8, "O_O_bonds": 0}, "structure_from_the_learned_potentials": {"cell_angstrom": [10.5, 10.5, 28.0], "elements": "O O Si O O O O O O O Si O O O Si Si O O Si Si O O Si Si O O Si O Si Si O Si Si Si Si Si O Si Si O Si O Si O O O O O Si O O O O O O Si O O O O O O O Si O O Si O O O O O O Hf Hf Hf O O O Hf O O O O O Hf O O O Hf Hf Hf O O O Hf O O O O O Hf O O O O O O O Hf O O O O Hf O Hf O O Hf Hf O O O Hf O O O O O Hf O Hf Hf Hf Hf O Hf O O O Hf O Hf O O O O Ti O O Ti Pr Pr O", "tags": "10100010110100101111011010000011100011111111101011110000100000100001011122112221211122111112122221211212212122121111121221112222222111121112222111111111111", "positions_angstrom": [[8.472, 8.785, 10.114], [10.096, 2.97, 6.175], [1.209, 9.598, 11.329], [10.276, 7.886, 8.298], [8.275, 9.634, 7.655], [0.673, 5.413, 7.417], [7.759, 3.472, 10.364], [6.567, 9.819, 5.51], [1.175, 6.379, 9.856], [1.123, 0.479, 12.156], [7.968, 6.648, 6.524], [5.043, 2.23, 17.116], [10.433, 0.871, 7.72], [6.603, 4.826, 8.516], [6.463, 6.928, 12.165], [10.237, 1.318, 6.165], [1.588, 5.49, 12.246], [5.509, 2.301, 13.204], [7.501, 9.758, 13.834], [2.244, 5.572, 10.749], [8.426, 7.992, 5.668], [3.578, 2.204, 11.333], [4.645, 3.151, 12.146], [3.906, 7.888, 8.074], [3.573, 6.448, 10.944], [9.047, 0.356, 5.541], [1.273, 0.52, 8.551], [5.052, 3.951, 6.694], [8.095, 9.594, 6.042], [8.754, 8.41, 8.607], [5.36, 3.866, 10.877], [3.904, 8.029, 11.007], [3.138, 2.668, 9.832], [2.573, 0.771, 6.011], [4.541, 2.48, 7.145], [5.128, 10.182, 6.175], [2.622, 8.828, 11.676], [0.063, 1.661, 12.509], [8.802, 8.743, 11.679], [7.968, 7.554, 12.417], [6.603, 4.564, 10.129], [2.899, 5.032, 15.43], [0.242, 4.575, 12.539], [2.601, 4.198, 9.988], [10.083, 5.254, 13.817], [2.347, 10.496, 7.446], [3.971, 4.364, 13.018], [4.578, 6.407, 7.925], [9.347, 3.364, 10.207], [9.975, 4.569, 11.104], [6.763, 5.979, 10.884], [9.772, 1.995, 11.054], [7.896, 7.128, 8.093], [5.435, 1.147, 6.857], [3.135, 2.264, 6.349], [9.962, 4.317, 7.137], [8.107, 10.051, 12.35], [4.354, 2.448, 8.752], [2.32, 7.533, 7.835], [6.473, 6.124, 6.167], [8.878, 5.3, 6.414], [1.109, 0.936, 5.33], [4.073, 8.594, 9.51], [0.96, 6.769, 8.311], [9.624, 3.639, 8.584], [4.681, 8.892, 7.06], [5.628, 5.337, 7.318], [1.857, 1.838, 9.293], [3.78, 10.468, 5.251], [10.432, 8.675, 11.841], [9.88, 1.242, 13.941], [1.064, 9.917, 9.735], [5.848, 5.703, 20.738], [7.102, 2.201, 22.32], [6.306, 2.107, 18.727], [3.593, 0.715, 17.4], [8.571, 5.705, 20.925], [5.848, 2.202, 20.738], [5.81, 0.452, 22.694], [3.818, 4.073, 17.146], [5.809, 7.458, 22.694], [9.799, 9.743, 16.94], [8.665, 9.16, 14.779], [10.167, 5.488, 16.817], [0.556, 3.954, 22.686], [9.687, 7.453, 21.213], [7.527, 5.492, 16.989], [7.181, 7.542, 18.683], [4.681, 7.426, 19.134], [0.694, 1.987, 18.565], [5.873, 2.01, 15.143], [7.104, 9.2, 22.32], [10.102, 2.198, 16.899], [3.323, 2.204, 20.934], [5.851, 9.198, 20.736], [9.685, 3.953, 21.212], [0.556, 0.453, 22.687], [2.489, 2.527, 17.589], [8.572, 9.202, 20.926], [10.21, 3.936, 18.948], [7.312, 0.689, 14.614], [4.435, 7.456, 21.224], [4.818, 3.974, 19.015], [8.252, 7.451, 22.743], [2.997, 3.953, 22.746], [1.813, 0.187, 18.114], [5.809, 3.956, 22.695], [4.625, 0.549, 19.095], [8.25, 3.953, 22.738], [1.847, 9.202, 22.319], [7.465, 3.766, 18.808], [0.555, 7.453, 22.687], [4.065, 9.187, 17.336], [7.654, 2.43, 16.297], [0.656, 5.941, 18.585], [0.796, 3.073, 12.829], [9.117, 0.756, 15.728], [0.598, 5.697, 20.73], [1.275, 7.701, 16.795], [1.849, 5.701, 22.318], [7.104, 5.703, 22.319], [9.832, 7.484, 18.973], [5.354, 8.063, 11.709], [4.837, 5.89, 17.164], [9.686, 0.454, 21.214], [3.32, 9.206, 20.934], [2.996, 0.454, 22.749], [3.321, 5.705, 20.932], [0.595, 2.201, 20.732], [8.252, 0.452, 22.741], [4.436, 0.454, 21.225], [10.05, 0.458, 19.188], [3.267, 7.26, 17.596], [0.532, 9.147, 18.515], [6.239, 5.714, 18.603], [4.437, 3.956, 21.222], [2.446, 5.31, 18.024], [8.798, 3.946, 17.261], [5.234, 3.977, 15.392], [0.597, 9.198, 20.732], [8.568, 2.202, 20.925], [1.849, 2.203, 22.318], [2.995, 7.453, 22.747], [5.953, 9.131, 18.574], [6.386, 8.746, 16.539], [5.93, 6.194, 13.506], [6.041, 9.074, 13.935], [4.482, 0.414, 15.473], [4.968, 8.982, 15.419], [7.091, 0.331, 18.44], [1.947, 7.628, 19.098], [4.53, 5.347, 14.433], [1.213, 6.432, 14.869], [8.526, 7.626, 16.649], [3.862, 7.514, 15.235]]}, "structure_after_r2SCAN": {"cell_angstrom": [10.5, 10.5, 28.0], "elements": "O O Si O O O O O O O Si O O O Si Si O O Si Si O O Si Si O O Si O Si Si O Si Si Si Si Si O Si Si O Si O Si O O O O O Si O O O O O O Si O O O O O O O Si O O Si O O O O O O Hf Hf Hf O O O Hf O O O O O Hf O O O Hf Hf Hf O O O Hf O O O O O Hf O O O O O O O Hf O O O O Hf O Hf O O Hf Hf O O O Hf O O O O O Hf O Hf Hf Hf Hf O Hf O O O Hf O Hf O O O O Ti O O Ti Pr Pr O", "tags": "10100010110100101111011010000011100011111111101011110000100000100001011122112221211122111112122221211212212122121111121221112222222111121112222111111111111", "positions_angstrom": [[8.525, 8.839, 10.101], [10.096, 2.97, 6.175], [1.288, 9.628, 11.311], [10.276, 7.886, 8.298], [8.275, 9.634, 7.655], [0.673, 5.413, 7.417], [7.785, 3.496, 10.392], [6.567, 9.819, 5.51], [1.194, 6.394, 9.853], [1.22, 0.518, 12.115], [7.968, 6.648, 6.524], [5.222, 2.553, 16.933], [10.433, 0.871, 7.72], [6.603, 4.826, 8.516], [6.577, 7.031, 12.067], [10.237, 1.318, 6.165], [1.609, 5.585, 12.231], [5.686, 2.488, 13.054], [7.644, 9.987, 13.736], [2.284, 5.612, 10.737], [8.426, 7.992, 5.668], [3.642, 2.232, 11.305], [4.695, 3.242, 12.049], [3.906, 7.888, 8.074], [3.611, 6.5, 10.916], [9.047, 0.356, 5.541], [1.273, 0.52, 8.551], [5.052, 3.951, 6.694], [8.095, 9.594, 6.042], [8.754, 8.41, 8.607], [5.348, 3.99, 10.778], [3.965, 8.075, 10.972], [3.139, 2.682, 9.823], [2.573, 0.771, 6.011], [4.541, 2.48, 7.145], [5.128, 10.182, 6.175], [2.7, 8.87, 11.673], [0.185, 1.73, 12.426], [8.901, 8.84, 11.65], [8.053, 7.67, 12.383], [6.661, 4.611, 10.115], [2.993, 5.371, 15.276], [0.306, 4.602, 12.512], [2.608, 4.217, 10.0], [10.14, 5.209, 13.816], [2.347, 10.496, 7.446], [3.979, 4.446, 12.893], [4.578, 6.407, 7.925], [9.373, 3.392, 10.204], [9.998, 4.6, 11.1], [6.91, 6.028, 10.842], [9.849, 2.022, 11.003], [7.896, 7.128, 8.093], [5.435, 1.147, 6.857], [3.135, 2.264, 6.349], [9.962, 4.317, 7.137], [8.285, 10.211, 12.254], [4.354, 2.448, 8.752], [2.32, 7.533, 7.835], [6.473, 6.124, 6.167], [8.878, 5.3, 6.414], [1.109, 0.936, 5.33], [4.073, 8.642, 9.478], [0.96, 6.769, 8.311], [9.624, 3.639, 8.584], [4.681, 8.892, 7.06], [5.628, 5.337, 7.318], [1.858, 1.843, 9.295], [3.78, 10.468, 5.251], [10.524, 8.703, 11.836], [10.009, 1.401, 13.866], [1.094, 9.907, 9.721], [6.093, 6.066, 20.487], [7.348, 2.564, 22.068], [6.555, 2.441, 18.461], [3.786, 1.047, 17.192], [8.816, 6.068, 20.674], [6.094, 2.565, 20.486], [6.056, 0.816, 22.443], [3.994, 4.387, 16.974], [6.054, 7.821, 22.443], [10.041, 10.052, 16.739], [8.78, 9.321, 14.651], [10.328, 5.865, 16.583], [0.801, 4.317, 22.435], [9.932, 7.817, 20.962], [7.694, 5.829, 16.76], [7.383, 7.9, 18.492], [4.898, 7.748, 18.865], [0.885, 2.35, 18.328], [6.047, 2.274, 14.987], [7.35, 9.563, 22.068], [10.262, 2.541, 16.678], [3.568, 2.567, 20.683], [6.096, 9.562, 20.485], [9.931, 4.317, 20.96], [0.802, 0.816, 22.436], [2.662, 2.856, 17.343], [8.818, 9.566, 20.675], [10.419, 4.301, 18.694], [7.474, 0.916, 14.523], [4.68, 7.819, 20.973], [5.039, 4.329, 18.78], [8.498, 7.815, 22.492], [3.243, 4.317, 22.495], [2.025, 0.548, 17.938], [6.055, 4.319, 22.444], [4.884, 0.883, 18.858], [8.495, 4.317, 22.487], [2.093, 9.566, 22.068], [7.686, 4.113, 18.584], [0.801, 7.816, 22.436], [4.232, 9.53, 17.137], [7.788, 2.771, 16.145], [0.879, 6.316, 18.345], [0.961, 3.128, 12.686], [9.248, 1.045, 15.659], [0.844, 6.061, 20.479], [1.417, 7.947, 16.617], [2.094, 6.064, 22.067], [7.35, 6.067, 22.068], [10.045, 7.846, 18.755], [5.448, 8.126, 11.589], [5.019, 6.203, 16.893], [9.931, 0.818, 20.962], [3.566, 9.569, 20.683], [3.242, 0.817, 22.498], [3.566, 6.068, 20.681], [0.841, 2.565, 20.481], [8.497, 0.815, 22.49], [4.682, 0.818, 20.974], [10.247, 0.822, 18.94], [3.466, 7.58, 17.315], [0.775, 9.496, 18.304], [6.416, 6.078, 18.354], [4.682, 4.319, 20.971], [2.663, 5.639, 17.863], [8.976, 4.303, 17.023], [5.306, 4.205, 15.199], [0.843, 9.562, 20.481], [8.814, 2.566, 20.674], [2.095, 2.566, 22.067], [3.24, 7.817, 22.496], [6.135, 9.471, 18.32], [6.514, 8.981, 16.317], [6.011, 6.33, 13.397], [6.152, 9.376, 13.721], [4.64, 0.739, 15.282], [5.09, 9.294, 15.212], [7.315, 0.657, 18.055], [2.176, 7.99, 18.861], [4.572, 5.512, 14.227], [1.223, 6.636, 14.696], [8.733, 7.947, 16.56], [3.928, 7.893, 15.074]]}, "notes_on_the_results": {"known_limit": "Where our DFT code holds a lanthanide's 4f shell in the core, it uses pslibrary's PAW files with an added f projector. That projector was set by agreement with VASP, so a repeat in VASP isn't wholly independent. "}, "run_times": ["melt and quench of 2 cells with the learned potential PET-MAD, 64 runs (155 atoms): 2,982 to 7,378 s each on 4 vCPUs (AMD EPYC, Intel Xeon).", "r²SCAN relaxation in our DFT code, 128 runs (155 atoms): 131 to 1,157 s each on 16 vCPUs (AMD EPYC, Intel Xeon).", "HSE06 single point in our DFT code, 4 runs (155 atoms): 582 to 663 s each on 16 vCPUs (AMD EPYC)."]}